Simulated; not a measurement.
{"formula": "LaSc2", "space_group": "C2/m", "property": "magnetic ground state among collinear orders", "method": {"name": "r²SCAN", "program": "dft", "known_error": "On metals with no moment on V to Ni or in an f shell in our tests, it told rightly whether a magnet has a net moment or is an antiferromagnet in 4 of 7, gave moments to 7 of 18 that have no magnetic order, and made weak magnets' moments several times too large. Its competing phases and elements may have used any of our builds. Put on one zero, their energies agreed within 0.13 meV per atom in nine of ten, but about one magnetic run in fifty ended in another state."}, "notes": ["The moments are spins alone, and a site's is that within a sphere whose radius is about 0.4 of its atom's shortest bond.", "A label such as Sc1 counts that element's sites, in the structure's order."], "caution": "Some of these results are doubtful; see the notes after them.", "values": {"magnetic_order": "antiferromagnetic", "kind_of_order_is_decided_in_this_method": false, "net_moment_μB_per_formula_unit": 0.0, "site_moments_μB": {"La": [0.15, -0.15], "Sc1": [0.11, -0.11], "Sc2": [0.09, -0.09]}, "list_of_orders": [{"order": "the ground state's order (spins opposed in all of the Sc1–Sc1 pairs at 3.28 Å and none at 5.22 Å)", "energy_meV_per_magnetic_atom": -2.0}, {"order": "spins opposed in all of the Sc1–Sc1 pairs at 3.28 Å and all at 5.22 Å", "energy_meV_per_magnetic_atom": -1.7}, {"order": "parallel spins", "energy_meV_per_magnetic_atom": 0}, {"order": "no moments", "energy_meV_per_magnetic_atom": 2.9}]}, "structure": {"cell": {"a": 12.598, "b": 3.53, "c": 8.031, "beta": 102.89}, "sites": [["La", "4i", 0.0186, 0, 0.2953], ["Sc", "4i", 0.2927, 0, 0.3557], ["Sc", "4i", 0.3481, 0, 0.9725]], "relaxed_in": "r²SCAN", "starting_structure": "a calculated one from the Alexandria database"}, "ground_state": {"method": "r²SCAN", "program": "dft", "energy_above_hull_meV_per_atom": 76}, "notes_on_the_results": {"notes": ["By their coarse meshes of k-points, the list's energies can be several meV off.", "The magnetic order is undecided, since the lowest states are too close to rank with confidence. The values are for one of them. Spins are parallel out to 3.15 Å, and opposed in all of the Sc1–Sc1 pairs at 3.28 Å and in none of the Sc1–Sc2 pairs at 3.30 Å. DFT often gives a metal weak moments that the real one lacks, so this one's may not be real.", "This is the lowest state found from ten collinear starts. The list's distances and energies, per La or Sc atom, are from rougher runs with fewer k-points, on the structure relaxed from parallel spins. With the full k-points, and relaxed only where that promised a gain, this state lies 2.2 meV per La or Sc atom below parallel spins. Relaxing this order promised next to no gain, so its structure is the one to which the parallel start relaxed."]}}